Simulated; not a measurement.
{"material": "amorphous La₅₀Nb₃₇Ta₁₃ oxide", "nominal_atomic_percent": {"La": 16.67, "Nb": 12.33, "O": 66.67, "Ta": 4.33}, "how_its_cells_were_made": "The learned potential PET-MAD-S 1.6 cooled 6 melts of about 101 atoms (starting temperature 3400 to 4200 K) at 75 to 93 K/ps, with its pressure corrected to DFT's, to 45% of their starting temperature, and then to 300 K in a few ps. VASP, in r²SCAN+rVV10 without spin, then relaxed each glass's atoms and volume at 0 K. Springs kept the hot anions from pairing. So fast a quench leaves more disorder than a real glass has, and the composition may really crystallise or unmix.", "cell": "Number 2 of 6. One cell's values scatter about the glass's.", "atoms_in_the_cell": {"La": 17, "Nb": 12, "O": 68, "Ta": 5}, "structure": {"method": "A learned potential's quench, last relaxed in r²SCAN+rVV10 by our DFT code.", "cubic_cell_side_angstrom": 11.451, "positions_angstrom": {"La": [[2.44, 5.96, 8.73], [4.87, 4.53, 11.33], [3.11, 0.99, 11.4], [10.29, 1.0, 0.01], [8.57, 5.74, 0.9], [5.08, 2.87, 8.06], [10.44, 7.02, 3.94], [8.52, 10.8, 3.07], [0.55, 9.2, 7.79], [8.33, 4.16, 5.95], [7.69, 10.56, 9.2], [6.56, 6.84, 8.68], [1.14, 4.02, 0.79], [4.73, 10.83, 2.98], [1.41, 3.57, 5.16], [0.96, 0.2, 2.95], [2.73, 7.94, 0.41]], "Nb": [[6.66, 1.67, 0.39], [6.04, 8.1, 0.41], [10.07, 3.63, 3.07], [4.0, 9.3, 8.84], [7.06, 7.64, 3.77], [10.43, 0.54, 6.27], [10.24, 9.01, 0.33], [8.58, 8.86, 6.35], [3.02, 0.24, 6.19], [4.94, 6.42, 5.94], [8.42, 3.19, 9.71], [5.86, 2.7, 3.61]], "O": [[4.67, 8.9, 1.37], [10.28, 8.21, 6.21], [9.39, 4.73, 10.35], [3.88, 10.62, 10.03], [2.74, 10.95, 1.76], [6.66, 9.39, 3.09], [6.95, 7.67, 5.87], [7.26, 9.33, 11.28], [0.25, 4.62, 9.47], [7.95, 1.34, 10.23], [6.18, 2.99, 1.74], [0.23, 6.97, 8.36], [8.72, 8.61, 4.28], [9.77, 7.31, 10.53], [8.23, 6.12, 3.83], [7.46, 3.56, 8.22], [4.25, 6.12, 1.53], [0.02, 2.49, 3.48], [10.4, 10.59, 1.52], [8.14, 0.85, 1.25], [0.54, 8.67, 0.25], [6.79, 6.41, 10.93], [8.33, 3.29, 3.71], [1.57, 7.87, 6.02], [5.86, 9.24, 8.49], [7.33, 3.64, 11.2], [0.76, 11.24, 6.54], [2.38, 8.31, 9.33], [3.27, 1.46, 7.49], [9.07, 5.77, 7.83], [7.67, 10.51, 5.77], [6.44, 0.76, 7.78], [1.39, 1.84, 9.65], [9.71, 10.6, 7.35], [10.55, 4.64, 4.84], [4.74, 7.82, 10.38], [10.31, 0.09, 4.51], [9.87, 10.25, 10.35], [2.89, 10.21, 4.52], [6.77, 7.04, 1.92], [9.94, 3.13, 1.24], [11.25, 2.29, 6.8], [2.15, 1.35, 4.92], [1.83, 3.9, 7.5], [0.39, 9.11, 3.67], [9.46, 7.94, 1.7], [4.36, 7.33, 7.44], [5.4, 0.45, 0.94], [2.31, 5.8, 11.03], [8.3, 8.45, 8.15], [10.16, 2.41, 9.26], [4.6, 4.9, 9.07], [5.06, 7.23, 4.16], [6.77, 0.88, 3.86], [2.51, 7.29, 3.16], [3.0, 10.06, 7.36], [3.14, 3.21, 0.52], [6.13, 5.24, 6.66], [6.21, 2.67, 5.67], [3.37, 5.54, 5.4], [4.32, 1.89, 3.36], [4.86, 0.15, 5.62], [8.65, 1.59, 6.2], [2.28, 4.53, 3.03], [10.69, 5.33, 2.25], [5.29, 2.2, 10.38], [0.87, 1.49, 0.96], [5.23, 4.56, 3.78]], "Ta": [[3.73, 5.67, 3.23], [10.28, 6.08, 9.18], [0.52, 2.94, 8.53], [6.82, 0.77, 5.96], [1.97, 8.6, 4.41]]}}, "density": {"method": "The volume that VASP's r²SCAN+rVV10 gave after the learned potential's quench.", "known_error": "It was 4% from the measured density (root mean square) in 45 oxide glasses and dense films.", "g_per_cm3": 6.05}, "thermal_conductivity": {"method": "Calculated by the harmonic theory of Allen and Feldman, in r²SCAN+rVV10 without spin, by our plane-wave PAW DFT code. That relaxed the cell's atoms again at its volume, to 0.003 eV/Å, and found its force constants by perturbation theory, at 500 eV and Γ. They were interpolated to 4×4×4 wavevectors, with the long-ranged forces of the Born charges. A mode's diffusivity sums its couplings to the others by the heat flux, and we gave that sum's delta function a Gaussian's standard deviation of 0.93 meV, which is four spacings of the lower half of the modes. The modes have Bose–Einstein statistics, and the structure is frozen at every temperature. Anharmonicity, the long free paths of sound waves, any electrons' heat and a film's interfaces are left out.", "known_error": "It usually reads low, and it failed its check on films. For about 55 bulk oxide glasses at room temperature, it gave a median 0.8 of the measured value, and 0.65 to 1.1 for eight in ten. About a quarter of those were measured as diffusivities, which we multiplied by our own heat capacities. For 19 oxide and nitride films the median was 0.8 too, but that range was 0.5 to 1.6, and it predicted the changes between one laboratory's films no better than assuming none. In–Zn and In–Ga–Zn oxides read 0.45 to 0.75, and no oxide of Hf or Zr could be checked. Other temperatures are nearly unchecked, and the cold values can be much lower still, as Si₃N₄'s was at 100 K.", "at_300_k_w_per_m_k": 0.714, "along_x_y_and_z_at_300_k_w_per_m_k": [0.736, 0.701, 0.705], "by_temperature_w_per_m_k": {"100 K": 0.393, "150 K": 0.52, "200 K": 0.609, "250 K": 0.67, "300 K": 0.714, "400 K": 0.768, "500 K": 0.799, "600 K": 0.817}}, "dielectric_response": {"method": "Perturbation theory in r²SCAN+rVV10 by our DFT code, on a shifted 2×2×2 mesh, with the ions' part from the harmonic modes at Γ. One soft mode can dominate that part in a cell.", "known_error": "These weren't themselves checked against measurements. In 356 oxide cells both constants were a median 2% above those of a method in VASP, whose static constant erred by about 25% against measured oxides. That one was 1.6 to 1.8 times too high for five of nine films with much La or Zr, and only 0.4 to 0.6 of the four highest measured constants, those of Nb₂O₅, SrTa₂O₆, LaLuO₃ and a bismuth borate.", "electronic_dielectric_constant": 4.33, "static_dielectric_constant": 24.2, "mean_born_charges_e": {"La": 4.33, "Nb": 5.53, "O": -2.45, "Ta": 5.37}}, "run_times": ["r²SCAN+rVV10 relaxation, perturbation theory with a field and Allen–Feldman sums in our DFT code (102 atoms): 702 s on 16 vCPUs (AMD EPYC)."]}